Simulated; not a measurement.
{"formula": "C13H18N4S", "space_group": "P-1", "property": "Bader charges", "method": {"name": "r²SCAN+rVV10, with Bader's analysis of the density", "program": "our DFT code", "known_error": "In our tests on over 100 crystals, our DFT code's and VASP's mean charges of an element differed by 0.01 e in the median, and by about 0.3 e at most, in perchlorates, where our DFT code's match a calculation with all the electrons."}, "notes": ["Sites are numbered by element in the order of the structure's list, and are given only where an element's atoms differ by 0.05 e or more.", "A Bader charge is not an oxidation state: in a salt it's usually smaller, and in an alloy it also counts how the atoms share the space.", "Our own script averages the atoms' charges, and gives any maximum of the density on a bond between two like atoms of a non-metal or metalloid to those atoms.", "The remaining notes are on the crystal's structure and ground state.", "In a crystal of molecules, the gap in r²SCAN+rVV10 was typically 35 to 45% narrower than by G₀W₀ in our tests."], "structure": {"cell": {"a": 7.474, "b": 8.677, "c": 11.246, "alpha": 84.07, "beta": 78.96, "gamma": 65.69}, "sites": [["C", "2i", 0.0381, 0.4925, 0.3114], ["C", "2i", 0.0584, 0.7288, 0.3889], ["C", "2i", 0.1061, 0.159, 0.6613], ["C", "2i", 0.1303, 0.4008, 0.7373], ["C", "2i", 0.1338, 0.5548, 0.3763], ["C", "2i", 0.1636, 0.9729, 0.649], ["C", "2i", 0.2034, 0.2247, 0.7241], ["C", "2i", 0.2315, 0.4786, 0.8007], ["C", "2i", 0.276, 0.7284, 0.0974], ["C", "2i", 0.2941, 0.9704, 0.9598], ["C", "2i", 0.3117, 0.4396, 0.4314], ["C", "2i", 0.3966, 0.1141, 0.7696], ["C", "2i", 0.4256, 0.939, 0.3327], ["H", "2i", 0.0937, 0.357, 0.3001], ["H", "2i", 0.0859, 0.9544, 0.5826], ["H", "2i", 0.1302, 0.7799, 0.4398], ["H", "2i", 0.1568, 0.6161, 0.7969], ["H", "2i", 0.1186, 0.9169, 0.7352], ["H", "2i", 0.1228, 0.744, 0.0999], ["H", "2i", 0.2296, 0.438, 0.8963], ["H", "2i", 0.2945, 0.3245, 0.4694], ["H", "2i", 0.3227, 0.901, 0.6216], ["H", "2i", 0.2814, 0.7937, 0.1733], ["H", "2i", 0.3736, 0.5949, 0.1004], ["H", "2i", 0.3871, 0.4449, 0.7591], ["H", "2i", 0.2874, 1.0118, 0.2974], ["H", "2i", 0.3329, 0.5019, 0.5038], ["H", "2i", 0.4467, 0.4009, 0.3633], ["H", "2i", 0.4203, 0.1872, 0.8339], ["H", "2i", 0.4186, 0.8241, 0.3786], ["H", "2i", 0.4409, 1.0141, 0.399], ["N", "2i", 0.3416, 0.8032, 0.9863], ["N", "2i", 0.3882, 0.9669, 0.8429], ["N", "2i", 0.4596, 0.7081, 0.8914], ["N", "2i", 0.4892, 0.807, 0.8054], ["S", "2i", 0.1639, 0.1359, 0.048]], "relaxed_in": "r²SCAN+rVV10", "starting_structure": "a measured one from the Crystallography Open Database"}, "values": {"mean_charges_e": {"C": 0.08, "H": 0.04, "N": -0.45, "S": 0.03}, "charges_of_unlike_sites_e": {"C1": -0.03, "C2": -0.05, "C3": -0.02, "C4": -0.01, "C5": -0.01, "C6": -0.02, "C7": -0.04, "C8": -0.02, "C9": 0.3, "C10": 0.63, "C11": -0.01, "C12": 0.37, "C13": -0.01, "H1": 0.04, "H2": 0.0, "H3": 0.01, "H4": 0.03, "H5": 0.04, "H6": 0.1, "H7": 0.04, "H8": 0.03, "H9": 0.03, "H10": 0.06, "H11": 0.11, "H12": 0.01, "H13": 0.04, "H14": 0.01, "H15": 0.03, "H16": 0.06, "H17": 0.02, "H18": 0.02, "N1": -0.85, "N2": -0.83, "N3": -0.06, "N4": -0.05}, "mean_basin_volumes_Å3": {"C": 9.6, "H": 6.6, "N": 11.2, "S": 31.8}}, "ground_state": {"method": "r²SCAN+rVV10", "program": "our DFT code", "energy_above_hull_meV_per_atom": 190, "magnetic_order": "none"}, "notes_on_the_results": {"notes": ["The remaining notes are on the crystal's structure and ground state.", "Its volume ends 9% smaller than in the measured structure from which it began. The calculation leaves out thermal and zero-point expansion."]}, "run_times": {"this_property": ["Our DFT code, r²SCAN+rVV10 single point with Bader charges (72 atoms, 75 k-points): 52 s on 16 vCPUs (AMD EPYC)."]}}